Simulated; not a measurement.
{"series": "Loss of an alkene from OtBu in Al(OtBu)Z2, in the gas", "what_changes": "the ligand Z, which stays", "about": "These values are gathered from the members' own records, and the series may have further members that aren't given here. A pair of members is compared in the methods that have both. The methods disagree on it if two put it in opposite orders, each by more than any stated margin, and it's otherwise too close to tell if one is within that margin. Signs are counted likewise. A percentage is null where the mean size is within the margin. Agreement between methods doesn't show that they're right.", "quantities": [{"quantity": "the reaction's enthalpy at 298 K, in kJ/mol", "methods_and_checks": ["Single points, in Gaussian bases, on PBE0-D3(BJ) structures, with shared vibrational and spin–orbit terms. CCSD(T) is in a triple-zeta basis, with MP2's correction to quadruple zeta. A member may never have been made. The check that follows covers only the members that are marked as within it. On 16 measured enthalpies of reductive elimination (of H2, CH4, SiH4 or a halogen, mostly from groups 13 and 14), ωB97M-V is off by a mean of 11 kJ/mol (3.7%), and passes the marks that were set beforehand."], "members": [{"member": "AlH2(OtBu) (Z = H)", "ωB97M-V": 57.6, "PBE0-D3(BJ)": 62.1, "r²SCAN-D4": 59.4, "ωB97M(2)": 58.7, "CCSD(T)": 54.4}, {"member": "AlMe2(OtBu) (Z = Me)", "ωB97M-V": 58.7, "PBE0-D3(BJ)": 62.8, "r²SCAN-D4": 59.9, "ωB97M(2)": 59.5, "CCSD(T)": 55.5}, {"member": "AlCl2(OtBu) (Z = Cl)", "ωB97M-V": 62.2, "PBE0-D3(BJ)": 66.6, "r²SCAN-D4": 63.0, "ωB97M(2)": 63.6, "CCSD(T)": 58.7}, {"member": "Al(OtBu)3 (Z = OtBu, tert-butoxo)", "ωB97M-V": 63.5, "PBE0-D3(BJ)": 66.9, "r²SCAN-D4": 64.2, "ωB97M(2)": 64.0, "CCSD(T)": 59.3}], "agreement": {"margin": 4.0, "all methods": {"on_each_member's_sign": {"agree": 4, "disagree": 0}, "on_each_pair's_order": {"agree": 1, "disagree": 0, "too_close_to_tell": 5}}, "PBE0-D3(BJ) against ωB97M-V": {"on_each_member's_sign": {"agree": 4, "disagree": 0}, "on_each_pair's_order": {"agree": 3, "disagree": 0, "too_close_to_tell": 3}, "mean_difference": 4.1, "mean_absolute_difference_as_percent_of_the_mean_size": 6.8, "mean_absolute_difference_in_changes_between_members_as_percent_of_their_mean_size": null}, "r²SCAN-D4 against ωB97M-V": {"on_each_member's_sign": {"agree": 4, "disagree": 0}, "on_each_pair's_order": {"agree": 2, "disagree": 0, "too_close_to_tell": 4}, "mean_difference": 1.12, "mean_absolute_difference_as_percent_of_the_mean_size": 1.9, "mean_absolute_difference_in_changes_between_members_as_percent_of_their_mean_size": null}, "ωB97M(2) against ωB97M-V": {"on_each_member's_sign": {"agree": 4, "disagree": 0}, "on_each_pair's_order": {"agree": 3, "disagree": 0, "too_close_to_tell": 3}, "mean_difference": 0.95, "mean_absolute_difference_as_percent_of_the_mean_size": 1.6, "mean_absolute_difference_in_changes_between_members_as_percent_of_their_mean_size": null}, "CCSD(T) against ωB97M-V": {"on_each_member's_sign": {"agree": 4, "disagree": 0}, "on_each_pair's_order": {"agree": 2, "disagree": 0, "too_close_to_tell": 4}, "mean_difference": -3.53, "mean_absolute_difference_as_percent_of_the_mean_size": 5.8, "mean_absolute_difference_in_changes_between_members_as_percent_of_their_mean_size": null}}}, {"quantity": "the saddle point's enthalpy over the separate reactants at 298 K, in kJ/mol", "methods_and_checks": ["Single points, in Gaussian bases, on PBE0-D3(BJ) structures, with shared vibrational and spin–orbit terms. CCSD(T) is in a triple-zeta basis, with MP2's correction to quadruple zeta. A member may never have been made. The check that follows covers only the members that are marked as within it. A check on 9 measured activation energies (of β-hydride elimination from alkyls of B, Al and Ga, and of the decay of SiH4, Si2H6 and GeH4) missed its marks, as only 5 gave a saddle in PBE0. With ωB97M-V added for such saddles, 9 of the same cases give one, and ωB97M-V is off by a mean of 10 kJ/mol (6.3%), and most on Si2H6, whose saddle lies under its products. Its changes between like molecules are 83% off, and too few are clear for a verdict."], "members": [{"member": "AlH2(OtBu) (Z = H)", "ωB97M-V": 248.5, "PBE0-D3(BJ)": 241.2, "r²SCAN-D4": 224.6, "ωB97M(2)": 249.8, "CCSD(T)": 256.2}, {"member": "AlMe2(OtBu) (Z = Me)", "ωB97M-V": 254.7, "PBE0-D3(BJ)": 247.6, "r²SCAN-D4": 231.7, "ωB97M(2)": 255.3, "CCSD(T)": 260.6}, {"member": "AlCl2(OtBu) (Z = Cl)", "ωB97M-V": 232.4, "PBE0-D3(BJ)": 226.2, "r²SCAN-D4": 209.9, "ωB97M(2)": 234.1, "CCSD(T)": 242.2}, {"member": "Al(OtBu)3 (Z = OtBu, tert-butoxo)", "ωB97M-V": 249.2, "PBE0-D3(BJ)": 242.6, "r²SCAN-D4": 226.4, "ωB97M(2)": 250.8, "CCSD(T)": 257.1}], "agreement": {"margin": 4.0, "all methods": {"on_each_member's_sign": {"agree": 4, "disagree": 0}, "on_each_pair's_order": {"agree": 4, "disagree": 0, "too_close_to_tell": 2}}, "PBE0-D3(BJ) against ωB97M-V": {"on_each_member's_sign": {"agree": 4, "disagree": 0}, "on_each_pair's_order": {"agree": 5, "disagree": 0, "too_close_to_tell": 1}, "mean_difference": -6.8, "mean_absolute_difference_as_percent_of_the_mean_size": 2.8, "mean_absolute_difference_in_changes_between_members_as_percent_of_their_mean_size": 5.6}, "r²SCAN-D4 against ωB97M-V": {"on_each_member's_sign": {"agree": 4, "disagree": 0}, "on_each_pair's_order": {"agree": 5, "disagree": 0, "too_close_to_tell": 1}, "mean_difference": -23.0, "mean_absolute_difference_as_percent_of_the_mean_size": 9.4, "mean_absolute_difference_in_changes_between_members_as_percent_of_their_mean_size": 6.5}, "ωB97M(2) against ωB97M-V": {"on_each_member's_sign": {"agree": 4, "disagree": 0}, "on_each_pair's_order": {"agree": 5, "disagree": 0, "too_close_to_tell": 1}, "mean_difference": 1.3, "mean_absolute_difference_as_percent_of_the_mean_size": 0.5, "mean_absolute_difference_in_changes_between_members_as_percent_of_their_mean_size": 5.3}, "CCSD(T) against ωB97M-V": {"on_each_member's_sign": {"agree": 4, "disagree": 0}, "on_each_pair's_order": {"agree": 4, "disagree": 0, "too_close_to_tell": 2}, "mean_difference": 7.83, "mean_absolute_difference_as_percent_of_the_mean_size": 3.2, "mean_absolute_difference_in_changes_between_members_as_percent_of_their_mean_size": 17.6}}}]}